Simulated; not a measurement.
{"formula": "BaH2I", "space_group": "Amm2", "property": "relaxed structure and formation energy", "method": {"name": "r²SCAN+rVV10", "program": "dft", "known_error": "On layered crystals in our tests, it missed measured formation enthalpies by 0.08 eV per atom and volumes by 1.9% on average. Its competing phases and elements may have used any of our builds. Put on one zero, their energies agreed within 0.13 meV per atom in nine of ten, but about one magnetic run in fifty ended in another state."}, "notes": ["The values with spin–orbit coupling rest on a further run, with no atom moved. All the others leave it out.", "The hull is built from a list of measured and predicted phases of these elements, in the same method. Most of those were relaxed by a learned potential and then loosely by DFT, which in a few left the potential's cell as it was.", "The formation energy leaves out zero-point energy, which matters with so much hydrogen.", "A label such as Ba1 counts that element's sites, in the structure's order.", "The formation energy is relative to bcc Ba, H₂ molecules and solid I₂.", "The gap in r²SCAN+rVV10 is typically 20 to 30% too narrow, by our tests."], "values": {"formation_energy_eV_per_atom": -1.071, "energy_above_hull_meV_per_atom": 33, "cohesive_energy_eV_per_atom": 3.16, "band_gap_eV": 3.53, "gap_is_direct": false, "least_direct_gap_eV": 3.57, "density_g_per_cm3": 4.32, "volume_Å3_per_atom": 25.56, "magnetic_order": "none", "formation_energy_with_spin_orbit_eV_per_atom": -1.064, "band_gap_with_spin_orbit_eV": 3.45, "least_direct_gap_with_spin_orbit_eV": 3.48, "dimensions_of_bonding": 2, "is_polar": true, "nearest_neighbours_Å": {"H–H": 0.75, "Ba–H": 2.67, "H–I": 3.22}, "neighbours": {"Ba1": "6 H (2 at 2.67, 2 at 2.68 and 2 at 2.93 Å) and 4 I at 3.56 Å [1 more I at 4.16 Å]", "Ba2": "4 H at 2.67 Å and 4 I at 3.56 Å [1 more I at 4.15 Å]", "H1 and H2": "4 Ba at 2.67 to 2.68 Å", "H3": "1 H at 0.75 Å and 1 Ba at 2.93 Å", "I1": "2 H at 3.22 Å (74° apart) and 4 Ba at 3.56 Å", "I2": "4 H at 3.35 Å and 4 Ba at 3.56 Å"}, "lowest_mixture_of_other_formulas": [{"formula": "BaHI", "space_group": "P4/nmm", "share_of_atoms": 0.75, "formation_energy_eV_per_atom": -1.47, "structure_is_from": "the Materials Project"}, {"formula": "H2", "space_group": "I4/mmm", "share_of_atoms": 0.25, "formation_energy_eV_per_atom": -0.004, "structure_is_from": "the Materials Project"}], "energy_above_that_mixture_meV_per_atom": 33}, "structure": {"cell": {"a": 4.594, "b": 4.614, "c": 19.293}, "sites": [["Ba", "2a", 0, 0, 0], ["Ba", "2b", 0.5, 0, 0.359], ["H", "2a", 0, 0, 0.4291], ["H", "2b", 0.5, 0, 0.929], ["H", "4d", 0, 0.0812, 0.1508], ["I", "2a", 0, 0, 0.7843], ["I", "2b", 0.5, 0, 0.5743]], "relaxed_in": "r²SCAN+rVV10", "before_relaxation": {"source": "a calculated one from the Alexandria database", "space_group": "Cm", "cell": {"a": 20.231, "b": 4.624, "c": 4.613, "beta": 90.81}, "sites": [["Ba", "2a", 0, 0, 0], ["Ba", "2a", 0.3625, 0, 0.4916], ["H", "2a", 0.4308, 0, 0.9958], ["H", "2a", 0.9307, 0, 0.4958], ["H", "4b", 0.1515, 0.0818, 0.0102], ["I", "2a", 0.5717, 0, 0.5045], ["I", "2a", 0.789, 0, 0.9868]]}}, "notes_on_the_results": {"notes": ["DFT reaches this structure both by itself and after a learned potential has taken the relaxation's first steps. No distortion of lower symmetry was looked for, except any that an order of spins or orbitals brings, so the crystal may be unstable against one.", "The crystal's relaxation began in space group Cm with 8 atoms in the primitive cell, and ended within 0.03 Å of the higher symmetry of space group Amm2.", "Through its 6 H and 4 I, Ba1 shares faces with 4 Ba, edges with 4 Ba, and corners with 4 Ba. Through its 4 H and 4 I, Ba2 shares faces with 4 Ba, edges with 4 Ba, and corners with 4 Ba.", "The strongest bonds, judged by their lengths, form layers, and the shortest contact between those is H–I at 3.22 Å.", "Another structure of this formula, one from OQMD in space group Fmmm, lies 2 meV per atom below the crystal, which counts as a tie, and has nearly the same volume.", "No moments survive from a start with parallel spins.", "The band gap is indirect, from a point near k = (0, 0.14, 1) to Γ. The least direct gap lies at the zone-boundary point k = (0, 0, 1). Here k is in the reciprocal axes of the conventional cell."]}, "run_times": {"relaxation_and_ground_state": ["The learned potential PET-MAD, first guess at the structure, which DFT may not use (8 atoms): 11 s on 4 vCPUs (AMD EPYC).", "r²SCAN+rVV10 single point, 3 runs (8 atoms): from 9 s (30 k-points) to 25 s (48 k-points, spin-polarised) on 4 vCPUs (Intel Xeon), summing to 49 s.", "r²SCAN+rVV10 relaxation, 6 runs (8 atoms): from 13 s (48 k-points, 2 steps) to 48 s (48 k-points, 11 steps) on 4 vCPUs (Intel Xeon), summing to 2.6 min.", "r²SCAN+rVV10 relaxation (8 atoms, 196 k-points, 2 steps): 16 s on 16 vCPUs (Intel Xeon).", "r²SCAN+rVV10 single point with band energies (8 atoms, 48 k-points, bands at 109 k-points): 11 s on 16 vCPUs (Intel Xeon).", "r²SCAN+rVV10 single point with band energies (8 atoms, 48 k-points, bands at 29 k-points): 19 s on 4 vCPUs (Intel Xeon).", "r²SCAN+rVV10+SOC single point with band energies (8 atoms, 30 k-points, bands at 12 k-points): 4 s on 16 vCPUs (AMD EPYC).", "Together these used 24 vCPU-minutes."]}}